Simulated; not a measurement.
{"series": "recombinative desorption, as the cover of the other sites changes (reaction: H* + H* → H₂(g); crystal: Ge; face: (001)-2×1; top layers: with its top layer of Si; at the two atoms of one dimer (Si–H and Si–H))", "what_changes": "the cover of the other sites", "about": "These values are gathered from the members' own records, and the series may have further members that aren't given here. A pair of members is compared in the methods that have both. The methods disagree on it if two put it in opposite orders, each by more than any stated margin, and it's otherwise too close to tell if one is within that margin. Signs are counted likewise. A percentage is null where the mean size is within the margin. Agreement between methods doesn't show that they're right.", "quantities": [{"quantity": "the barrier from the lowest earlier minimum on the surface to the saddle, in eV", "methods_and_checks": [{"for": ["H"], "about": "Plane-wave PAW DFT on slabs in the DFT code, with no zero-point terms. A learned potential proposed the structures, r²SCAN+rVV10 converged them, and any other method is a single point on those. This sort of step missed our check against measurements. Against 6 measured barriers to the desorption of H₂ from Si, Ge and diamond, and of HCl and HBr from Ge, with zero-point terms added and the lowest of our mechanisms for each, r²SCAN+rVV10 was off by 0.33 eV on average (15% of their mean size), and too high in 4. On the same structures the error was 0.34 eV (15%) in HSE06-D3(BJ), 0.43 eV (19%) in rev-vdW-DF2, 0.49 eV (21%) in RPBE. Of 8 differences over 0.3 eV between those cases, r²SCAN+rVV10 had the right sign in 8, and was off by 0.63 eV (39%) on average. Most of the references rest on desorption peaks with an assumed prefactor, and are uncertain by about 15%. The largest misses, on diamond, are each for one mechanism. RPBE has no dispersion term, so can put a state that dispersion binds, as it does a large adsorbed molecule, far too high. The methods' agreement is therefore also counted without it. A value “on a cluster” is a hybrid's on the slab, corrected to the named method on a cluster that is cut from it, and so isn't independent of that hybrid's."}, {"for": ["none"], "about": "Plane-wave PAW DFT on slabs in the DFT code, with no zero-point terms. A learned potential proposed the structures, r²SCAN+rVV10 converged them, and any other method is a single point on those. This sort of step missed our check against measurements. Against 6 measured barriers to the desorption of H₂ from Si, Ge and diamond, and of HCl and HBr from Ge, with zero-point terms added and the lowest of our mechanisms for each, r²SCAN+rVV10 was off by 0.33 eV on average (15% of their mean size), and too high in 4. On the same structures the error was 0.34 eV (15%) in HSE06-D3(BJ), 0.43 eV (19%) in rev-vdW-DF2, 0.49 eV (21%) in RPBE. Of 8 differences over 0.3 eV between those cases, r²SCAN+rVV10 had the right sign in 8, and was off by 0.63 eV (39%) on average. Most of the references rest on desorption peaks with an assumed prefactor, and are uncertain by about 15%. The largest misses, on diamond, are each for one mechanism. RPBE has no dispersion term, so can put a state that dispersion binds, as it does a large adsorbed molecule, far too high. The methods' agreement is therefore also counted without it."}], "members": [{"member": "H", "r²SCAN+rVV10": 2.64, "HSE06-D3(BJ)": 2.6, "rev-vdW-DF2": 2.42, "RPBE": 2.44, "ωB97M-V on a cluster": 2.84}, {"member": "none", "r²SCAN+rVV10": 2.48, "HSE06-D3(BJ)": 2.44, "rev-vdW-DF2": 2.27, "RPBE": 2.28}], "agreement": {"margin": 0.03, "all methods but RPBE and ωB97M-V on a cluster": {"on_each_member's_sign": {"agree": 2, "disagree": 0}, "on_each_pair's_order": {"agree": 1, "disagree": 0}}, "all methods": {"on_each_member's_sign": {"agree": 2, "disagree": 0}, "on_each_pair's_order": {"agree": 1, "disagree": 0}}, "HSE06-D3(BJ) against r²SCAN+rVV10": {"on_each_member's_sign": {"agree": 2, "disagree": 0}, "on_each_pair's_order": {"agree": 1, "disagree": 0}, "mean_difference": -0.04, "mean_absolute_difference_as_percent_of_the_mean_size": 1.6, "mean_absolute_difference_in_changes_between_members_as_percent_of_their_mean_size": 0.0}, "rev-vdW-DF2 against r²SCAN+rVV10": {"on_each_member's_sign": {"agree": 2, "disagree": 0}, "on_each_pair's_order": {"agree": 1, "disagree": 0}, "mean_difference": -0.215, "mean_absolute_difference_as_percent_of_the_mean_size": 8.4, "mean_absolute_difference_in_changes_between_members_as_percent_of_their_mean_size": 6.3}, "RPBE against r²SCAN+rVV10": {"on_each_member's_sign": {"agree": 2, "disagree": 0}, "on_each_pair's_order": {"agree": 1, "disagree": 0}, "mean_difference": -0.2, "mean_absolute_difference_as_percent_of_the_mean_size": 7.8, "mean_absolute_difference_in_changes_between_members_as_percent_of_their_mean_size": 0.0}}}, {"quantity": "the largest rise on the whole way from the reactants to the products, any desorption included, in eV", "methods_and_checks": [{"for": ["H"], "about": "Plane-wave PAW DFT on slabs in the DFT code, with no zero-point terms. A learned potential proposed the structures, r²SCAN+rVV10 converged them, and any other method is a single point on those. This sort of step missed our check against measurements. Against 6 measured barriers to the desorption of H₂ from Si, Ge and diamond, and of HCl and HBr from Ge, with zero-point terms added and the lowest of our mechanisms for each, r²SCAN+rVV10 was off by 0.33 eV on average (15% of their mean size), and too high in 4. On the same structures the error was 0.34 eV (15%) in HSE06-D3(BJ), 0.43 eV (19%) in rev-vdW-DF2, 0.49 eV (21%) in RPBE. Of 8 differences over 0.3 eV between those cases, r²SCAN+rVV10 had the right sign in 8, and was off by 0.63 eV (39%) on average. Most of the references rest on desorption peaks with an assumed prefactor, and are uncertain by about 15%. The largest misses, on diamond, are each for one mechanism. RPBE has no dispersion term, so can put a state that dispersion binds, as it does a large adsorbed molecule, far too high. The methods' agreement is therefore also counted without it. A value “on a cluster” is a hybrid's on the slab, corrected to the named method on a cluster that is cut from it, and so isn't independent of that hybrid's."}, {"for": ["none"], "about": "Plane-wave PAW DFT on slabs in the DFT code, with no zero-point terms. A learned potential proposed the structures, r²SCAN+rVV10 converged them, and any other method is a single point on those. This sort of step missed our check against measurements. Against 6 measured barriers to the desorption of H₂ from Si, Ge and diamond, and of HCl and HBr from Ge, with zero-point terms added and the lowest of our mechanisms for each, r²SCAN+rVV10 was off by 0.33 eV on average (15% of their mean size), and too high in 4. On the same structures the error was 0.34 eV (15%) in HSE06-D3(BJ), 0.43 eV (19%) in rev-vdW-DF2, 0.49 eV (21%) in RPBE. Of 8 differences over 0.3 eV between those cases, r²SCAN+rVV10 had the right sign in 8, and was off by 0.63 eV (39%) on average. Most of the references rest on desorption peaks with an assumed prefactor, and are uncertain by about 15%. The largest misses, on diamond, are each for one mechanism. RPBE has no dispersion term, so can put a state that dispersion binds, as it does a large adsorbed molecule, far too high. The methods' agreement is therefore also counted without it."}], "members": [{"member": "H", "r²SCAN+rVV10": 2.64, "HSE06-D3(BJ)": 2.6, "rev-vdW-DF2": 2.42, "RPBE": 2.44, "ωB97M-V on a cluster": 2.84}, {"member": "none", "r²SCAN+rVV10": 2.48, "HSE06-D3(BJ)": 2.44, "rev-vdW-DF2": 2.27, "RPBE": 2.28}], "agreement": {"margin": 0.03, "all methods but RPBE and ωB97M-V on a cluster": {"on_each_member's_sign": {"agree": 2, "disagree": 0}, "on_each_pair's_order": {"agree": 1, "disagree": 0}}, "all methods": {"on_each_member's_sign": {"agree": 2, "disagree": 0}, "on_each_pair's_order": {"agree": 1, "disagree": 0}}, "HSE06-D3(BJ) against r²SCAN+rVV10": {"on_each_member's_sign": {"agree": 2, "disagree": 0}, "on_each_pair's_order": {"agree": 1, "disagree": 0}, "mean_difference": -0.04, "mean_absolute_difference_as_percent_of_the_mean_size": 1.6, "mean_absolute_difference_in_changes_between_members_as_percent_of_their_mean_size": 0.0}, "rev-vdW-DF2 against r²SCAN+rVV10": {"on_each_member's_sign": {"agree": 2, "disagree": 0}, "on_each_pair's_order": {"agree": 1, "disagree": 0}, "mean_difference": -0.215, "mean_absolute_difference_as_percent_of_the_mean_size": 8.4, "mean_absolute_difference_in_changes_between_members_as_percent_of_their_mean_size": 6.3}, "RPBE against r²SCAN+rVV10": {"on_each_member's_sign": {"agree": 2, "disagree": 0}, "on_each_pair's_order": {"agree": 1, "disagree": 0}, "mean_difference": -0.2, "mean_absolute_difference_as_percent_of_the_mean_size": 7.8, "mean_absolute_difference_in_changes_between_members_as_percent_of_their_mean_size": 0.0}}}, {"quantity": "the reaction energy, in eV", "methods_and_checks": [{"for": ["H"], "about": "Plane-wave PAW DFT on slabs in the DFT code, with no zero-point terms. A learned potential proposed the structures, r²SCAN+rVV10 converged them, and any other method is a single point on those. This sort of step missed our check against measurements. Against 6 measured barriers to the desorption of H₂ from Si, Ge and diamond, and of HCl and HBr from Ge, with zero-point terms added and the lowest of our mechanisms for each, r²SCAN+rVV10 was off by 0.33 eV on average (15% of their mean size), and too high in 4. On the same structures the error was 0.34 eV (15%) in HSE06-D3(BJ), 0.43 eV (19%) in rev-vdW-DF2, 0.49 eV (21%) in RPBE. Of 8 differences over 0.3 eV between those cases, r²SCAN+rVV10 had the right sign in 8, and was off by 0.63 eV (39%) on average. Most of the references rest on desorption peaks with an assumed prefactor, and are uncertain by about 15%. The largest misses, on diamond, are each for one mechanism. RPBE has no dispersion term, so can put a state that dispersion binds, as it does a large adsorbed molecule, far too high. The methods' agreement is therefore also counted without it. A value “on a cluster” is a hybrid's on the slab, corrected to the named method on a cluster that is cut from it, and so isn't independent of that hybrid's."}, {"for": ["none"], "about": "Plane-wave PAW DFT on slabs in the DFT code, with no zero-point terms. A learned potential proposed the structures, r²SCAN+rVV10 converged them, and any other method is a single point on those. This sort of step missed our check against measurements. Against 6 measured barriers to the desorption of H₂ from Si, Ge and diamond, and of HCl and HBr from Ge, with zero-point terms added and the lowest of our mechanisms for each, r²SCAN+rVV10 was off by 0.33 eV on average (15% of their mean size), and too high in 4. On the same structures the error was 0.34 eV (15%) in HSE06-D3(BJ), 0.43 eV (19%) in rev-vdW-DF2, 0.49 eV (21%) in RPBE. Of 8 differences over 0.3 eV between those cases, r²SCAN+rVV10 had the right sign in 8, and was off by 0.63 eV (39%) on average. Most of the references rest on desorption peaks with an assumed prefactor, and are uncertain by about 15%. The largest misses, on diamond, are each for one mechanism. RPBE has no dispersion term, so can put a state that dispersion binds, as it does a large adsorbed molecule, far too high. The methods' agreement is therefore also counted without it."}], "members": [{"member": "H", "r²SCAN+rVV10": 2.15, "HSE06-D3(BJ)": 2.12, "rev-vdW-DF2": 1.84, "RPBE": 1.75, "ωB97M-V on a cluster": 2.27}, {"member": "none", "r²SCAN+rVV10": 2.12, "HSE06-D3(BJ)": 2.05, "rev-vdW-DF2": 1.76, "RPBE": 1.64}], "agreement": {"margin": 0.03, "all methods but RPBE and ωB97M-V on a cluster": {"on_each_member's_sign": {"agree": 2, "disagree": 0}, "on_each_pair's_order": {"agree": 0, "disagree": 0, "too_close_to_tell": 1}}, "all methods": {"on_each_member's_sign": {"agree": 2, "disagree": 0}, "on_each_pair's_order": {"agree": 0, "disagree": 0, "too_close_to_tell": 1}}, "HSE06-D3(BJ) against r²SCAN+rVV10": {"on_each_member's_sign": {"agree": 2, "disagree": 0}, "on_each_pair's_order": {"agree": 0, "disagree": 0, "too_close_to_tell": 1}, "mean_difference": -0.05, "mean_absolute_difference_as_percent_of_the_mean_size": 2.3, "mean_absolute_difference_in_changes_between_members_as_percent_of_their_mean_size": null}, "rev-vdW-DF2 against r²SCAN+rVV10": {"on_each_member's_sign": {"agree": 2, "disagree": 0}, "on_each_pair's_order": {"agree": 0, "disagree": 0, "too_close_to_tell": 1}, "mean_difference": -0.335, "mean_absolute_difference_as_percent_of_the_mean_size": 15.7, "mean_absolute_difference_in_changes_between_members_as_percent_of_their_mean_size": null}, "RPBE against r²SCAN+rVV10": {"on_each_member's_sign": {"agree": 2, "disagree": 0}, "on_each_pair's_order": {"agree": 0, "disagree": 0, "too_close_to_tell": 1}, "mean_difference": -0.44, "mean_absolute_difference_as_percent_of_the_mean_size": 20.6, "mean_absolute_difference_in_changes_between_members_as_percent_of_their_mean_size": null}}}]}